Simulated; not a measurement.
{"formula": "ZnInGaO4", "space_group": "R3m", "property": "vacancy", "of": {"defect": "In vacancy", "charge": 0}, "method": {"name": "r²SCAN supercell, relaxed in a fixed cell", "program": "dft", "known_error": "In 25 pure metals the vacancy's energy was 0.3 eV from the measured one on average and up to 1.1 eV off, and five vacancies other than O's in compounds with a gap were 0.2 to 1.1 eV too low; no alloy or metallic compound was checked, and of magnetic compounds only two oxides, whose O vacancies were 0.3 and 0.9 eV too high."}, "notes": ["It is in a supercell of 84 atoms that repeats every 10.0 Å.", "In the compound the chemical potential of In is at most its element's, and wherever it is lower, the vacancy costs less by as much.", "Only the neutral defect was calculated, though in a crystal with a gap a charged one may cost less.", "The remaining notes are on the crystal's structure and ground state.", "The gap of an oxide of Zn, Cd, In or tetravalent Sn in r²SCAN is often half the real one."], "caution": "Some of these results are doubtful; see the notes after them.", "structure": {"cell": {"a": 3.311, "c": 25.764}, "sites": [["Zn", "3a", 0, 0, 0], ["In", "3a", 0, 0, 0.2157], ["Ga", "3a", 0, 0, 0.4316], ["O", "3a", 0, 0, 0.0977], ["O", "3a", 0, 0, 0.3553], ["O", "3a", 0, 0, 0.5074], ["O", "3a", 0, 0, 0.9235]], "relaxed_in": "r²SCAN", "starting_structure": "a calculated one from the Materials Project"}, "values": {"formation_energy_with_its_atom_put_in_its_element_eV": 9.35, "the_same_with_no_atom_moved_eV": 10.31, "element_as": "tetragonal In (space group I4/mmm)", "change_of_net_moment_muB": null}, "ground_state": {"method": "r²SCAN", "program": "dft", "energy_above_hull_meV_per_atom": 22, "magnetic_order": "none"}, "notes_on_the_results": {"notes": ["Relaxing moves the nearest atoms: 6 O by 0.25 Å outwards on average.", "It has no moment in this cell, where both spins share an odd number of electrons equally, though a lone vacancy would have at least one unpaired. A state with 3.0 μB lies 0.42 eV lower in this cell. It was set aside, since it lies higher once each has its estimated correction for band filling. That estimate is rough for such a vacancy, so its moment is unsure. The crystal's gap in r²SCAN is 1.77 eV, and the vacancy leaves 3.0 holes in the valence band or near it. Electrons or holes crowd the band of so small a cell, and an estimate of that, 0.61 eV, has been taken off the energy. Even so, the vacancy's energy can lie 0.5 eV from a lone one's.", "Many real oxides, nitrides and halides trap a hole on one or two anions beside a cation's vacancy, and a functional without exact exchange tends to spread it. So such a vacancy's empty levels may lie much deeper in the gap, and nothing here shows that it is a shallow acceptor.", "A learned potential (PET-OMat) gave DFT its first guess. It also pushed the atoms around this vacancy to look for other minima, and found two low ones. None of those led DFT to a clearly lower form. Three further starting structures for DFT had a new bond between two of the vacancy's anions. Those gave no clearly lower form. Also relaxed: the same site from a starting structure with bonded anions, 0.15 eV higher, but 0.46 eV lower without our estimates for crowded bands (its largest move is O's 1.06 Å and its shortest new contact is O–O at 1.33 Å); the same site from a pushed guess, 0.25 eV higher, but 0.36 eV lower without our estimates for crowded bands (its largest move is O's 1.03 Å and its shortest new contact is O–O at 1.32 Å); the same site from another pushed guess, 0.28 eV higher, but 0.33 eV lower without our estimates for crowded bands (its largest move is O's 1.81 Å and its shortest new contact is O–O at 1.39 Å)."]}, "run_times": {"this_property": ["The learned potential PET-OMat, relaxations of a supercell with a vacancy (83 atoms, 1 defect position): 59 s on 16 vCPUs (AMD EPYC).", "r²SCAN relaxation in a fixed cell, 13 runs (8 k-points): from 34 s (84 atoms, 5 steps) to 2.1 min (83 atoms, spin-polarised, 8 steps) on 16 vCPUs (AMD EPYC), summing to 18 min.", "r²SCAN single point, 18 runs (83 atoms): from 23 s (8 k-points) to 2.5 min (3×3×3 k-mesh, spin-polarised) on 16 vCPUs (AMD EPYC), summing to 19 min.", "r²SCAN single point, 4 runs: from 6 s (7 atoms, 96 k-points) to 7.5 min (83 atoms, 8 k-points, spin-polarised) on 4 vCPUs (Intel Xeon), summing to 12 min.", "Together these used 11 vCPU-hours.", "Its runs, timed or not, include those on the perfect crystal, but not any shared ones behind its element's energy."]}}